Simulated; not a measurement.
{"formula": "Ti2Ni3Pt4", "space_group": "C2/m", "property": "plasma frequency and Fermi velocity", "method": {"name": "r²SCAN", "program": "The DFT code and BoltzTraP2 26.3.1", "known_error": "In our tests on 28 metals, its plasma frequencies missed the measured ones by 13% in the median and were mostly too high, most of all in the magnets Fe and FeSn, at 1.7 and 2.6 times the measured."}, "notes": ["BoltzTraP2 interpolated the bands from 1214 irreducible k-points. The sums over the Fermi surface are at 300 K, without spin–orbit coupling. The plasma frequency is Drude's, unscreened. All electrons are taken to have one mean free path λ, which isn't calculated. Correlations that make electrons heavier are left out.", "These are the figures of the magnetic order that is given, and can change much with that order.", "The remaining notes are on the crystal's structure and ground state.", "r²SCAN can give a metal moments that are too large, or that the real one lacks, and can choose the wrong order."], "caution": "The crystal's structure or ground state is in some doubt; see the notes after the results.", "structure": {"cell": {"a": 8.436, "b": 3.827, "c": 7.98, "beta": 107.47}, "sites": [["Ti", "4i", 0.3295, 0, 0.7739], ["Ni", "2a", 0, 0, 0], ["Ni", "4i", 0.3366, 0, 0.4557], ["Pt", "4i", 0.0086, 0, 0.3365], ["Pt", "4i", 0.3352, 0, 0.1113]], "relaxed_in": "r²SCAN", "starting_structure": "a calculated one from the Alexandria database"}, "values": {"plasma_frequency_eV": 2.87, "rms_fermi_velocity_1e5_m_per_s": 2.48, "resistivity_times_mean_free_path_1e-16_ohm_m2": 16.4, "lowest_plasma_frequency_eV": 2.63, "highest_plasma_frequency_eV": 2.99, "resistivity_times_mean_free_path_along_best_axis_1e-16_ohm_m2": 13.9, "resistivity_times_mean_free_path_along_worst_axis_1e-16_ohm_m2": 20.4, "spin_polarisation_of_current_percent": 19}, "ground_state": {"method": "r²SCAN", "program": "dft", "energy_above_hull_meV_per_atom": 73, "magnetic_order": "ferromagnetic", "kind_of_order_is_decided_in_this_method": false}, "notes_on_the_results": {"notes": ["The plasma frequency is 2.99 eV along b, 2.98 at 15° from [10−1] and 2.63 at 12° from [101], with a root mean square of 2.87.", "The resistivity times λ is 13.9 × 10⁻¹⁶ Ω m² along b, 16.2 at 12° from [10−1] and 20.4 at 9° from [101], with a harmonic mean of 16.4.", "The mean plasma frequency is 2.22 eV for the majority spin and 1.82 eV for the minority spin, which add in squares. In these sums the two spins have 0.34 and 0.36 states per eV and atom, with root-mean-square velocities of 2.75 and 2.20 × 10⁵ m/s. With one relaxation time, the current's spin polarisation is 19%, in favour of the majority spin.", "The remaining notes are on the crystal's structure and ground state.", "The magnetic order is undecided, since the lowest states are too close to rank with confidence."]}, "run_times": {"this_property": ["r²SCAN single point with band energies, 7 runs (9 atoms, 784 k-points, spin-polarised): from 23 s (bands at 320 k-points) to 80 s (bands at 514 k-points) on 16 vCPUs, summing to 5.9 min.", "BoltzTraP2, band interpolation and Boltzmann transport, 3 runs (9 atoms, 14 bands): from 6 s (164 irreducible k-points) to 10 s (1,214 irreducible k-points) on 4 vCPUs (Intel Xeon), summing to 22 s.", "Together these used 96 vCPU-minutes."]}}